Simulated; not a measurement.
{"material": "amorphous SiO₂/largely crystalline HfO₂ with an oxide layer of 75% Po and 25% Ga", "family": "dipole layers between amorphous silica and largely crystalline hafnia", "design": {"dopant": "Po", "codopant": "Ga", "share": 25}, "added_cations_1e14_per_cm2": {"Ga": 1.81, "Po": 5.44}, "method": "Learned potentials made this structure. NEP89 quenched the two films, and PET-MAD relaxed them, and then, with every mass set to 25 u, melted the middle of the stack at 5000 K, held it at 3200 K for 4.5 ps, cooled it to 1400 K in 9 ps and then to 100 K, and relaxed it. r²SCAN at 500 eV (PAW, Γ point, dipole correction) then relaxed it for up to 12 steps, towards 0.12 eV/Å. Atoms tagged 0 stayed where the potentials put them, and those tagged 2 moved as one body. The undoped stacks' and crystalline oxides' values were calculated beforehand in the DFT code, with the same PAW files. A threshold shift is the vacuum step of a blank, which is the same stack with a layer of HfO₂, less this stack's.", "check_against_measurements": "This method missed its check: for six elements, differences between mean shifts were 0.32 V off, where 0.25 was allowed and predicting no change gives 0.44. That supports a large change's direction, and not its size. The other quantities are unchecked. No measured shift was compared for Ga. No measured shift was compared for Po.", "limits": "There is no silicon channel, gate metal or fixed charge, and the layer was put at the interface by hand. The potentials have no explicit long-range electrostatics. PET-MAD's energies favour large dipoles more than r²SCAN's do, so it probably exaggerates differences between layers. The slab's free faces can set its gap. The melt's height is fixed by an assumed volume for each oxide, which the added thickness mostly repeats.", "note": "This is one small glass. Its step scatters from glass to glass by 0.6 to 1.2 V, depending on the layer, so only the mean of many is a prediction. A state's shares are as the DFT code divides it among the atoms, and another division would give other shares.", "zero_of_the_shifts": "The blank only adds HfO₂ to HfO₂, which should shift nothing, yet its vacuum step lies 0.26 ± 0.05 V from that of the stack with no layer, for an unknown cause. So the zero of these shifts is unsure by about that much, and those from the blank were mostly more negative than the measured ones.", "threshold_shift_of_all_cells_V": {"mean": -0.705, "standard_error": 0.066, "cells": 123, "mean_from_the_stack_with_no_layer": -0.446}, "r2SCAN": {"vacuum_step_hafnia_less_silica_eV": -0.663, "slab_gap_eV": 3.205, "highest_filled_state_shares": {"Si": 0.0, "O": 0.95, "Hf": 0.05, "Po": 0.0, "Ga": 0.0}, "lowest_empty_state_shares": {"Si": 0.02, "O": 0.46, "Hf": 0.04, "Po": 0.48, "Ga": 0.0}, "threshold_shift_V": -0.604, "largest_force_left_eV_per_angstrom": 0.172, "dopants": {"Ga": {"effective_coordination_number": 4.07, "oxygen_bond_angstrom": 1.86, "share_of_its_oxygens_on_Si": 0.12, "share_of_its_oxygens_on_Hf": 0.62}, "Po": {"effective_coordination_number": 3.88, "oxygen_bond_angstrom": 2.083, "share_of_its_oxygens_on_Si": 0.42, "share_of_its_oxygens_on_Hf": 0.32}}, "Si_O_Si_bridges": 43, "oxygens_on_one_Si": 10, "O_O_bonds": 0}, "structure_from_the_learned_potentials": {"cell_angstrom": [10.5, 10.5, 29.0], "elements": "Si O Si O O O O O O Si O O Si O O O Si O O O Si O O O Si O O O O O Si O Si Si Si Si Si Si O O O O O Si Si O O O Si O O Si O Si Si O O Si O Si O O O O Si O O O O O Si O O O O Hf O O O O Hf O O Hf O Hf Hf O O O O O Hf O Hf O Hf O Hf Hf Hf O Hf O Hf O Hf O Hf O O Hf O O Hf O Hf O O O O O O Hf Hf Hf Hf O O O O Hf O O O O O O O O O Hf O O Po O O Po O Po O O Po O O O Ga O Ga Po O O O O Po O O", "tags": "11010110011110111000000011111010111100011100100100101001100110111001000112222112122212121111211211121212221122211211221112111221122222221111221211111111111111111111111", "positions_angstrom": [[6.737, 3.016, 11.201], [7.015, 1.003, 14.919], [9.562, 9.841, 6.34], [10.365, 7.406, 11.519], [8.583, 8.67, 5.732], [7.816, 2.174, 10.256], [3.724, 4.069, 12.337], [3.155, 3.699, 7.895], [9.185, 4.072, 5.636], [3.216, 5.274, 11.342], [2.594, 0.063, 10.098], [0.366, 9.961, 11.305], [7.916, 7.985, 9.493], [2.905, 9.26, 7.628], [4.004, 8.39, 9.961], [5.716, 3.194, 9.902], [2.758, 9.162, 9.234], [1.441, 1.63, 7.331], [7.373, 2.01, 5.815], [2.531, 6.176, 7.345], [7.741, 3.559, 6.266], [5.068, 5.57, 7.625], [2.299, 7.861, 5.405], [6.284, 1.317, 8.086], [1.934, 10.352, 11.605], [1.25, 3.045, 9.63], [9.382, 8.665, 9.442], [2.039, 0.935, 12.762], [7.433, 10.401, 12.546], [8.574, 0.166, 7.357], [6.846, 8.972, 12.097], [7.752, 3.458, 7.922], [3.939, 8.193, 11.585], [6.891, 2.536, 8.945], [3.558, 3.53, 13.879], [7.336, 1.274, 13.375], [7.122, 0.737, 6.83], [2.515, 6.272, 5.728], [0.587, 4.054, 7.351], [2.658, 8.99, 12.187], [6.298, 2.226, 12.524], [3.667, 5.38, 9.787], [2.121, 0.061, 5.427], [1.067, 1.28, 5.762], [8.537, 5.398, 11.181], [4.037, 5.784, 5.251], [10.129, 0.573, 5.428], [1.433, 8.274, 9.553], [3.575, 5.255, 8.18], [0.416, 9.106, 6.852], [9.006, 5.667, 12.747], [7.108, 8.424, 6.431], [9.7, 4.617, 10.378], [5.492, 5.781, 6.065], [1.964, 9.177, 6.302], [7.007, 8.852, 10.499], [5.225, 8.846, 12.336], [1.657, 3.068, 8.067], [7.347, 8.009, 7.991], [0.602, 3.95, 10.81], [7.985, 6.509, 10.152], [6.373, 9.893, 6.272], [3.782, 6.645, 12.009], [1.613, 5.123, 11.257], [0.127, 8.58, 10.452], [0.985, 2.749, 5.053], [1.237, 5.369, 5.18], [4.311, 2.058, 14.027], [6.233, 7.219, 5.799], [6.572, 4.59, 5.739], [0.334, 4.105, 5.75], [7.503, 7.863, 13.074], [7.105, 8.696, 16.252], [2.381, 8.168, 22.126], [0.618, 3.234, 23.942], [4.13, 7.054, 22.413], [5.875, 5.648, 21.928], [4.887, 9.914, 15.429], [4.155, 1.543, 20.155], [7.634, 0.428, 23.878], [5.884, 0.262, 19.878], [4.126, 3.238, 23.94], [0.624, 0.425, 23.884], [4.124, 1.803, 22.415], [5.618, 9.583, 18.172], [0.63, 7.051, 22.42], [9.426, 5.648, 19.713], [7.622, 3.237, 23.938], [7.672, 4.369, 19.426], [2.504, 6.737, 18.372], [2.249, 1.591, 18.336], [5.22, 4.443, 17.891], [9.372, 4.387, 23.515], [7.584, 1.542, 20.359], [5.91, 5.455, 19.764], [2.368, 0.391, 21.93], [9.189, 0.398, 19.709], [0.646, 7.496, 16.458], [0.848, 7.965, 18.386], [2.372, 4.386, 23.515], [2.287, 0.134, 19.727], [5.874, 2.919, 22.12], [6.487, 0.302, 16.695], [4.122, 5.678, 23.881], [0.62, 1.801, 22.413], [4.136, 8.486, 23.942], [7.552, 8.29, 18.474], [0.679, 6.832, 20.194], [5.875, 4.388, 23.509], [7.629, 8.487, 23.939], [5.88, 8.171, 22.118], [4.12, 8.079, 18.61], [0.596, 1.529, 20.299], [9.373, 5.647, 21.934], [2.469, 5.364, 19.862], [1.005, 6.209, 13.994], [9.383, 9.639, 23.511], [9.383, 8.169, 22.126], [6.218, 1.726, 18.319], [5.954, 7.014, 18.458], [2.473, 9.282, 18.131], [0.634, 8.484, 23.947], [8.185, 10.272, 17.842], [4.051, 2.805, 18.513], [0.671, 2.982, 18.77], [7.625, 1.803, 22.409], [5.883, 9.636, 23.51], [7.648, 6.726, 20.294], [4.065, 9.515, 20.098], [5.877, 0.394, 21.928], [7.621, 5.68, 23.887], [7.63, 7.054, 22.414], [4.126, 0.428, 23.883], [2.371, 2.915, 22.13], [9.378, 0.394, 21.923], [2.366, 5.643, 21.932], [4.478, 1.616, 16.741], [9.314, 7.337, 18.444], [9.231, 5.99, 15.441], [6.546, 5.888, 15.503], [0.624, 5.676, 23.892], [2.381, 9.636, 23.515], [7.57, 9.47, 20.104], [9.372, 2.921, 22.121], [5.814, 7.807, 14.973], [4.147, 6.783, 20.269], [9.369, 2.057, 18.441], [0.302, 2.082, 13.788], [2.412, 4.036, 18.24], [3.401, 0.766, 15.28], [0.657, 4.278, 20.254], [7.54, 3.399, 16.539], [9.859, 7.34, 13.542], [10.184, 4.723, 17.969], [0.364, 9.656, 19.472], [0.308, 2.973, 12.043], [4.955, 5.339, 16.355], [2.03, 3.194, 14.383], [7.72, 2.913, 18.313], [0.741, 5.504, 15.968], [8.686, 2.164, 13.335], [10.084, 3.596, 15.095], [7.269, 4.473, 11.592], [4.39, 7.164, 16.408], [8.072, 4.32, 14.856], [4.201, 4.214, 20.111], [4.106, 4.576, 14.951]]}, "structure_after_r2SCAN": {"cell_angstrom": [10.5, 10.5, 29.0], "elements": "Si O Si O O O O O O Si O O Si O O O Si O O O Si O O O Si O O O O O Si O Si Si Si Si Si Si O O O O O Si Si O O O Si O O Si O Si Si O O Si O Si O O O O Si O O O O O Si O O O O Hf O O O O Hf O O Hf O Hf Hf O O O O O Hf O Hf O Hf O Hf Hf Hf O Hf O Hf O Hf O Hf O O Hf O O Hf O Hf O O O O O O Hf Hf Hf Hf O O O O Hf O O O O O O O O O Hf O O Po O O Po O Po O O Po O O O Ga O Ga Po O O O O Po O O", "tags": "11010110011110111000000011111010111100011100100100101001100110111001000112222112122212121111211211121212221122211211221112111221122222221111221211111111111111111111111", "positions_angstrom": [[6.679, 3.091, 11.149], [6.989, 1.258, 14.865], [9.562, 9.841, 6.34], [10.333, 7.589, 11.538], [8.583, 8.67, 5.732], [7.78, 2.228, 10.254], [3.538, 4.263, 12.318], [3.155, 3.699, 7.895], [9.185, 4.072, 5.636], [3.112, 5.46, 11.29], [2.548, 0.212, 10.003], [0.325, 10.133, 11.23], [7.906, 8.084, 9.487], [2.905, 9.26, 7.628], [3.994, 8.551, 9.954], [5.678, 3.239, 9.837], [2.732, 9.272, 9.221], [1.441, 1.63, 7.331], [7.373, 2.01, 5.815], [2.531, 6.176, 7.345], [7.741, 3.559, 6.266], [5.068, 5.57, 7.625], [2.299, 7.861, 5.405], [6.284, 1.317, 8.086], [1.885, 10.566, 11.516], [1.21, 3.104, 9.631], [9.375, 8.742, 9.401], [1.947, 1.193, 12.625], [7.418, 10.495, 12.571], [8.574, 0.166, 7.357], [6.816, 9.096, 12.061], [7.752, 3.458, 7.922], [3.882, 8.38, 11.569], [6.869, 2.551, 8.928], [3.418, 3.728, 13.861], [7.302, 1.419, 13.304], [7.122, 0.737, 6.83], [2.515, 6.272, 5.728], [0.587, 4.054, 7.351], [2.641, 9.244, 12.159], [6.208, 2.296, 12.451], [3.689, 5.46, 9.775], [2.121, 0.061, 5.427], [1.067, 1.28, 5.762], [8.47, 5.473, 11.146], [4.037, 5.784, 5.251], [10.129, 0.573, 5.428], [1.424, 8.382, 9.578], [3.575, 5.255, 8.18], [0.416, 9.106, 6.852], [8.953, 5.771, 12.69], [7.108, 8.424, 6.431], [9.612, 4.71, 10.291], [5.492, 5.781, 6.065], [1.964, 9.177, 6.302], [7.02, 9.008, 10.467], [5.194, 9.0, 12.288], [1.657, 3.068, 8.067], [7.347, 8.009, 7.991], [0.545, 4.107, 10.731], [7.922, 6.633, 10.184], [6.373, 9.893, 6.272], [3.656, 6.835, 11.974], [1.521, 5.354, 11.053], [0.1, 8.719, 10.437], [0.985, 2.749, 5.053], [1.237, 5.369, 5.18], [4.239, 2.296, 13.968], [6.233, 7.219, 5.799], [6.572, 4.59, 5.739], [0.334, 4.105, 5.75], [7.426, 7.968, 13.038], [7.027, 8.854, 16.127], [2.254, 8.396, 21.977], [0.491, 3.463, 23.792], [4.003, 7.282, 22.264], [5.748, 5.876, 21.778], [4.836, 10.147, 15.267], [4.02, 1.76, 19.999], [7.507, 0.656, 23.729], [5.739, 0.458, 19.744], [3.999, 3.467, 23.791], [0.497, 0.654, 23.735], [3.996, 2.032, 22.266], [5.525, 9.761, 18.031], [0.503, 7.28, 22.271], [9.298, 5.869, 19.583], [7.495, 3.466, 23.788], [7.551, 4.586, 19.347], [2.367, 6.942, 18.21], [2.102, 1.801, 18.181], [5.104, 4.636, 17.778], [9.245, 4.615, 23.366], [7.471, 1.795, 20.183], [5.771, 5.66, 19.639], [2.241, 0.619, 21.781], [9.077, 0.597, 19.577], [0.532, 7.688, 16.306], [0.72, 8.187, 18.243], [2.245, 4.614, 23.366], [2.163, 0.355, 19.584], [5.747, 3.147, 21.971], [6.445, 0.476, 16.596], [3.995, 5.906, 23.732], [0.493, 2.029, 22.264], [4.009, 8.715, 23.792], [7.427, 8.465, 18.376], [0.561, 7.056, 20.04], [5.748, 4.616, 23.36], [7.502, 8.715, 23.79], [5.753, 8.399, 21.969], [3.994, 8.287, 18.45], [0.48, 1.744, 20.157], [9.246, 5.875, 21.785], [2.334, 5.589, 19.727], [0.911, 6.302, 13.921], [9.256, 9.868, 23.362], [9.256, 8.397, 21.977], [6.104, 1.883, 18.172], [5.829, 7.194, 18.311], [2.351, 9.5, 17.979], [0.507, 8.712, 23.798], [8.124, 10.443, 17.709], [3.897, 3.025, 18.376], [0.543, 3.19, 18.647], [7.498, 2.031, 22.26], [5.756, 9.864, 23.361], [7.522, 6.971, 20.133], [3.943, 9.732, 19.939], [5.75, 0.623, 21.778], [7.494, 5.908, 23.738], [7.503, 7.282, 22.265], [3.999, 0.656, 23.734], [2.244, 3.143, 21.98], [9.251, 0.622, 21.774], [2.239, 5.871, 21.782], [4.319, 1.828, 16.638], [9.201, 7.547, 18.304], [9.122, 6.125, 15.369], [6.42, 6.062, 15.334], [0.497, 5.904, 23.743], [2.254, 9.865, 23.366], [7.442, 9.705, 19.969], [9.245, 3.15, 21.972], [5.723, 7.986, 14.879], [4.017, 7.001, 20.109], [9.265, 2.253, 18.296], [0.227, 2.253, 13.718], [2.274, 4.259, 18.1], [3.343, 0.965, 15.166], [0.52, 4.498, 20.117], [7.446, 3.653, 16.545], [9.779, 7.427, 13.5], [10.062, 4.954, 17.832], [0.25, 9.873, 19.331], [0.282, 3.33, 12.103], [4.86, 5.561, 16.26], [1.941, 3.286, 14.444], [7.589, 3.071, 18.314], [0.637, 5.674, 15.919], [8.641, 2.305, 13.191], [9.99, 3.714, 15.057], [7.195, 4.552, 11.543], [4.284, 7.39, 16.287], [7.991, 4.441, 14.844], [4.056, 4.428, 19.983], [3.914, 4.829, 14.904]]}, "run_times": ["melt and quench of 2 cells with the learned potential PET-MAD, 64 runs (167 atoms): 2,151 to 11,276 s each on 4 vCPUs (AMD EPYC, Intel Xeon).", "r²SCAN relaxation, 127 runs (167 atoms): 520 to 3,984 s each on 16 vCPUs (AMD EPYC, Intel Xeon).", "HSE06 single point, 4 runs (167 atoms): 663 to 1,108 s each on 16 vCPUs (AMD EPYC, Intel Xeon)."]}